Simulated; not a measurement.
{"formula": "NiWO4", "space_group": "P2/c", "property": "phonon spectrum", "method": {"name": "harmonic phonons by finite displacements in r²SCAN+U", "program": "The DFT code for the forces and phonopy 4.13 for the dynamical matrices, with our own scripts for the force constants, their interpolation and the sums", "known_error": "In our tests of r²SCAN on magnetic insulators, mostly with a U, the highest optical frequency at Γ, without any longitudinal shift, was typically 1% from the measured one and at worst 35% (17 crystals), and the entropy, which lacks the spins' part, up to 22% too low (4). Those tests had phonopy's usual interpolation, and not this one, which hasn't been tested against measurement. It's least sure for the softest sound waves, which it can make too stiff or too soft, and so for the displacements, above all in layers, chains or molecules."}, "notes": ["The force constants are from frozen waves at 8 distinct wavevectors, on a superlattice that is at least 9 Å across.", "The LO–TO splitting is from Born charges and ε∞ found by perturbation theory with PBEsol+U, on the crystal as relaxed in PBEsol+U, so the longitudinal modes and the highest frequency are less sure than the rest.", "The optical frequencies at Γ are without the shift of the longitudinal modes.", "On a superlattice under 10 Å across the displacements may be off by 5% or more, since it has few of the long waves on which they rest.", "The sums over the modes are given whether or not the crystal survives to each temperature, and leave out anharmonicity, thermal expansion and the spins' part.", "An instability between the calculated wavevectors could be missed, as could a weak one to a uniform strain.", "The Debye temperature is that of a Debye spectrum with the same mean frequency, and can lie far from the usual one, which rests on the sound waves.", "Wavevectors q are in the reciprocal axes of the conventional cell.", "The values leave out spin–orbit coupling.", "The remaining notes are on the crystal's structure and ground state.", "In our tests on oxides of divalent Mn or Ni, the gap in r²SCAN with a U was mostly too narrow, by up to 1.8 eV.", "r²SCAN+U can choose the wrong magnetic order, or give one to a crystal that really has none."], "values": {"has_imaginary_modes": false, "highest_frequency_cm-1": 904, "optical_frequencies_at_gamma_cm-1": [99, 151, 176, 184, 202, 217, 219, 225, 229, 263, 277, 294, 312, 312, 330, 333, 353, 372, 388, 424, 448, 458, 510, 512, 551, 551, 665, 670, 699, 741, 771, 860, 893], "highest_longitudinal_frequency_at_gamma_cm-1": 898, "frequencies_at_zone_boundary_cm-1": {"q = (0, 1/2, 0)": [46, 81, 98, 126, 131, 165, 193, 206, 210, 212, 239, 248, 258, 260, 310, 310, 317, 321, 356, 358, 403, 404, 427, 446, 459, 492, 532, 554, 557, 667, 708, 743, 751, 765, 888, 904], "q = (1/2, 0, 0)": [82, 92, 102, 145, 146, 176, 184, 198, 199, 216, 233, 239, 262, 283, 295, 298, 299, 307, 347, 353, 366, 420, 430, 442, 461, 462, 519, 554, 609, 664, 678, 688, 750, 863, 870, 893], "q = (0, 0, 1/2)": [92, 92, 124, 124, 152, 152, 197, 197, 208, 208, 249, 249, 258, 258, 277, 277, 333, 333, 363, 363, 391, 391, 431, 431, 471, 471, 538, 538, 662, 662, 692, 692, 803, 803, 872, 872], "q = (1/2, 1/2, 0)": [97, 97, 104, 115, 148, 161, 201, 203, 212, 213, 227, 252, 272, 273, 278, 286, 307, 334, 356, 359, 397, 402, 415, 440, 466, 467, 504, 563, 630, 668, 677, 681, 754, 850, 869, 884], "q = (1/2, 0, 1/2)": [99, 99, 118, 118, 171, 171, 178, 178, 219, 219, 242, 242, 264, 264, 300, 300, 329, 329, 342, 342, 389, 389, 440, 440, 459, 459, 548, 548, 620, 620, 699, 699, 798, 798, 880, 880], "q = (0, 1/2, 1/2)": [100, 100, 135, 135, 168, 168, 191, 191, 209, 209, 238, 238, 272, 272, 277, 277, 324, 324, 378, 378, 402, 402, 421, 421, 474, 474, 537, 537, 638, 638, 693, 693, 788, 788, 886, 886], "q = (1/2, 1/2, 1/2)": [104, 104, 125, 125, 149, 149, 171, 171, 234, 234, 244, 244, 270, 270, 310, 310, 333, 333, 346, 346, 392, 392, 420, 420, 478, 478, 537, 537, 615, 615, 716, 716, 785, 785, 877, 877]}, "dispersion_cm-1": {"(ζ, 0, 0)": {"ζ = 0": [0, 0, 0, 99, 151, 176, 184, 202, 217, 225, 229, 233, 263, 294, 305, 312, 328, 330, 333, 353, 372, 388, 424, 448, 473, 510, 512, 551, 573, 665, 670, 699, 771, 860, 866, 893], "ζ = 1/4*": [47, 62, 95, 105, 146, 188, 191, 195, 205, 216, 229, 241, 266, 291, 302, 306, 312, 323, 324, 351, 375, 410, 421, 448, 467, 484, 516, 553, 590, 665, 680, 690, 758, 864, 866, 893], "ζ = 1/2": [82, 92, 102, 145, 146, 176, 184, 198, 199, 216, 233, 239, 262, 283, 295, 298, 299, 307, 347, 353, 366, 420, 430, 442, 461, 462, 519, 554, 609, 664, 678, 688, 750, 863, 870, 893]}, "(0, ζ, 0)": {"ζ = 0": [0, 0, 0, 99, 151, 176, 184, 202, 217, 219, 229, 232, 263, 277, 294, 312, 312, 330, 347, 372, 388, 394, 424, 458, 463, 510, 549, 551, 551, 665, 699, 741, 752, 771, 893, 898], "ζ = 1/4*": [30, 52, 82, 98, 148, 160, 196, 209, 218, 224, 227, 231, 260, 271, 301, 310, 322, 330, 330, 381, 384, 408, 422, 451, 461, 502, 540, 553, 555, 666, 704, 741, 751, 768, 890, 902], "ζ = 1/2": [46, 81, 98, 126, 131, 165, 193, 206, 210, 212, 239, 248, 258, 260, 310, 310, 317, 321, 356, 358, 403, 404, 427, 446, 459, 492, 532, 554, 557, 667, 708, 743, 751, 765, 888, 904]}, "(0, 0, ζ)": {"ζ = 0": [0, 0, 0, 99, 151, 176, 187, 202, 217, 220, 225, 229, 275, 289, 294, 312, 330, 333, 353, 372, 388, 391, 424, 448, 459, 510, 512, 551, 665, 670, 674, 699, 771, 813, 860, 893], "ζ = 1/4*": [55, 59, 103, 119, 147, 167, 171, 192, 215, 218, 242, 247, 267, 280, 280, 298, 324, 335, 362, 364, 387, 402, 417, 444, 462, 494, 522, 548, 663, 668, 679, 699, 782, 812, 863, 886], "ζ = 1/2": [92, 92, 124, 124, 152, 152, 197, 197, 208, 208, 249, 249, 258, 258, 277, 277, 333, 333, 363, 363, 391, 391, 431, 431, 471, 471, 538, 538, 662, 662, 692, 692, 803, 803, 872, 872]}}, "density_of_states": {"bin_width_cm-1": 50, "percent_of_modes": [0, 5, 7, 10, 11, 10, 9, 8, 7, 6, 4, 3, 3, 5, 2, 3, 2, 6, 0]}, "mean_frequency_cm-1": 394, "mean_frequency_by_element_cm-1": {"Ni": 216, "W": 197, "O": 488}, "debye_temperature_of_the_mean_frequency_K": 756, "widest_gap_cm-1": 0, "zero_point_energy_meV_per_atom": 73.3, "vibrational_free_energy_meV_per_atom": {"50 K": 73, "100 K": 72, "200 K": 64, "298 K": 49, "600 K": -30, "1000 K": -191}, "vibrational_entropy_J_per_K_mol_atoms": {"50 K": 0.9, "100 K": 3.9, "200 K": 11.2, "298 K": 17.7, "600 K": 32.2, "1000 K": 44.2}, "isochoric_heat_capacity_J_per_K_mol_atoms": {"50 K": 2.2, "100 K": 6.9, "200 K": 14.2, "298 K": 18.3, "600 K": 22.7, "1000 K": 24.1}, "isochoric_specific_heat_at_298_K_J_per_g_K": 0.357, "mean_on_site_force_constant_N_per_m": {"Ni": 179, "W": 722, "O": 265}, "rms_displacement_along_one_axis_at_298_K_Å": {"Ni": 0.066, "W": 0.055, "O": 0.072}, "rms_displacement_along_one_axis_at_0_K_Å": {"Ni": 0.039, "W": 0.026, "O": 0.052}, "rms_displacement_by_axis_at_298_K_Å": {"Ni": {"a": 0.067, "b": 0.068, "c": 0.063}, "W": {"a": 0.061, "b": 0.054, "c": 0.05}, "O": {"a": 0.073, "b": 0.074, "c": 0.07}}}, "measured": ["The measured standard entropy is 19.89 J/(K·mol of atoms), at 298.15 K, by adiabatic calorimetry (quoted by Markondeya Raj, Bulletin of Materials Science, 1995).", "The measured highest Raman-active phonon that isn't an LO mode is 892 cm⁻¹, at room temperature, by Raman scattering, on a single crystal (Prosnikov et al., arXiv:1705.11137, 2017).", "A measured entropy includes any share of the spins and of the conduction electrons, and what expansion adds, which a value at a fixed volume leaves out.", "A measured frequency includes anharmonicity, which a harmonic one leaves out, and a mode that the measurement doesn't see can lie higher.", "Measured: heat capacity 29.1 cal/(mol K), or 20.3 J/(K·mol of atoms).", "Measured: heat capacity 20.27 J/(K·mol of atoms) (298 K).", "Measured: heat capacity 121.6 J/(mol K), or 20.27 J/(K·mol of atoms) (298 K).", "Measured: highest zone-centre phonon 887 cm⁻¹ (powder, Raman scattering).", "Measured: highest zone-centre phonon 892 cm⁻¹ (monoclinic wolframite, single crystal, 300 K, polarized Raman scattering).", "Measured: standard entropy 118 J/(mol K) (monoclinic, 298 K).", "Measured: standard entropy 28.2 cal/(mol K) (298 K)."], "structure": {"cell": {"a": 4.611, "b": 5.674, "c": 4.918, "beta": 89.97}, "sites": [["Ni", "2e", 0, 0.1581, 0.25], ["W", "2f", 0.5, 0.6799, 0.25], ["O", "4g", 0.2421, 0.1227, 0.5967], ["O", "4g", 0.2809, 0.392, 0.068]], "relaxed_in": "r²SCAN+U (U = 2.4 eV on Ni and 3 eV on W)", "starting_structure": "a measured one from the Crystallography Open Database"}, "ground_state": {"method": "r²SCAN+U", "program": "dft", "energy_above_hull_meV_per_atom": 0, "magnetic_order": "antiferromagnetic"}, "notes_on_the_results": {"notes": ["For the interpolation, each force constant, apart from the dipoles' part, which is summed by Ewald's method, is shared among its pair's periodic images, with weights that fall as the seventh power of their distance, and the shares are then adjusted to meet Born and Huang's conditions of rotational invariance and zero stress. That leaves the modes at the superlattice's own wavevectors as they were calculated.", "The zone's boundary is listed only where a wave doubles the cell. The softest mode there has 75% of its kinetic energy on W and 17% on Ni, and moves the atoms mostly along a. W moves furthest.", "The spectrum has no gap wider than 6 cm⁻¹.", "The forces are those of its calculated antiferromagnetic order at 0 K.", "The dispersion's lines are in the reciprocal axes of the conventional cell, and run from Γ up to the wave that doubles the primitive cell. A point with * is interpolated, which is least sure for the lowest branches, and can make a real mode imaginary, or an imaginary one real. At ζ = 0 the longitudinal modes have their shift for that direction. On a superlattice under 10 Å across, a low mode with * can be off by half or more, as one was in our test of HfVGe."]}, "run_times": {"this_property": ["r²SCAN+U single point, 85 runs (spin-polarised): from 37 s (24 atoms, 64 k-points) to 7.4 min (48 atoms, 32 k-points) on 16 vCPUs, summing to 3.6 h.", "PBEsol+U single point (24 atoms, 36 k-points, spin-polarised): 15 s on 4 vCPUs (Intel Xeon).", "PBEsol+U single point (24 atoms, 150 k-points, spin-polarised): 20 s on 16 vCPUs (Intel Xeon).", "PBEsol+U relaxation (24 atoms, 36 k-points, spin-polarised, 6 steps): 61 s on 16 vCPUs (Intel Xeon).", "PBEsol+U single point with band energies, 2 runs (24 atoms, 150 k-points, spin-polarised): 34 s (bands at 93 k-points) and 53 s (bands at 55 k-points) on 16 vCPUs (Intel Xeon).", "PBEsol+U DFPT permittivity and Born charges with their ground state (24 atoms, 36 k-points, 144-point k-mesh for the field's response in a reduced basis, spin-polarised): 2.9 min on 16 vCPUs (AMD EPYC).", "phonopy, phonon spectrum and thermal properties from given force constants (12 atoms): 8 s on 4 vCPUs (Intel Xeon).", "phonopy, phonon spectrum and thermal properties from given force constants (12 atoms): 35 s on 1 vCPU (Intel Xeon).", "phonopy, phonon density of states from given force constants (12 atoms): 9 s on 1 vCPU (Intel Xeon).", "phonopy, phonon dispersion from given force constants (12 atoms): 1 s on 1 vCPU (Intel Xeon).", "Together these used 59 vCPU-hours."]}}